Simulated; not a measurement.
{"formula": "CsCeScS5", "space_group": "Cmcm", "property": "refractive index and optical absorption", "method": {"name": "r²SCAN+rVV10 by independent particles, moved to HSE06's gap, without excitons, local fields, phonons or spin–orbit coupling", "program": "dft", "known_error": "In our tests on 54 crystals with direct gaps over 1.2 eV, it missed the refractive index measured below the gap by 3% on average, while Abbe numbers were about a quarter too high, and absorption near the edge was often only half the measured."}, "notes": ["The onsets share the error of HSE06's gap. In our three tests on gaps that end in an empty f level, HSE06 without spin–orbit coupling lay 0 to 1.1 eV above the measured optical gap.", "Coordinates of k are in the reciprocal axes of the conventional cell.", "The remaining notes are on the crystal's structure and ground state.", "r²SCAN leaves the 4f electron of trivalent Ce at the Fermi level, which can make an insulator a metal. A partly filled 4f shell has several states in r²SCAN, and a calculation can end in one that is up to 0.1 eV per atom above the lowest."], "caution": "Some of these results are doubtful; see the notes after them.", "values": {"refractive_index_at_long_wavelengths": 2.48, "electronic_permittivity": 6.14, "refractive_index_at_589_nm": 2.94, "refractive_index_at_589_nm_by_polarisation": {"along a": 2.97, "along b": 2.76, "along c": 3.08}, "birefringence_at_long_wavelengths": 0.147, "birefringence_at_589_nm": 0.311, "abbe_number": null, "onset_of_direct_absorption_at_1_per_μm_eV": 1.89, "onset_above_band_gap_eV": 0.19, "onset_of_direct_absorption_at_10_per_μm_eV": 2.43, "direct_absorption_at_589_nm_per_μm": 2.3, "efficiency_of_an_ideal_solar_cell_0.5_μm_thick_by_direct_absorption_percent": 21.5}, "structure": {"cell": {"a": 3.915, "b": 20.913, "c": 10.09}, "sites": [["Cs", "4c", 0, 0.1617, 0.25], ["Ce", "4c", 0, 0.3841, 0.25], ["Sc", "4a", 0, 0, 0], ["S", "4c", 0, 0.9789, 0.25], ["S", "8f", 0, 0.2, 0.647], ["S", "8f", 0, 0.4182, 0.5154]], "relaxed_in": "r²SCAN+rVV10", "starting_structure": "a guess, made by putting other elements into another crystal's structure, and relaxing or resizing it with learned potentials"}, "ground_state": {"method": "r²SCAN+rVV10", "program": "dft", "energy_above_hull_meV_per_atom": 0, "magnetic_order": "none"}, "notes_on_the_results": {"notes": ["Every transition is moved up by 0.94 eV, which makes the least direct gap 1.86 eV, as in HSE06. The band gap in HSE06 is 1.70 eV, and without phonons nothing is absorbed between the two.", "The transition across r²SCAN+rVV10's least direct gap, at a point near k = (0.11, 0, 0), is weak: its Kane energy 2|p|²/m is 0.04 eV, as a mean over polarisations (0.11 along a, 0.02 along b and 0.00 along c). That is summed over the 3 transitions within about 0.03 eV of the lowest. The first transition at that point whose mean Kane energy is 1 eV or more lies 2.71 eV higher.", "Some polarisation reaches 1 per μm at 1.86 eV, and at 2.14 eV all of them do, a spread of 0.28 eV. By axis, it is first reached at 1.86 eV along a, 2.06 eV along b and 1.96 eV along c.", "Up to 9 eV, the mean ε₂, smoothed by 0.1 eV, has peaks of 5.9 at 2.8 eV, 4.3 at 5.1 eV, 5.2 at 5.9 eV and 8.6 at 8.4 eV.", "Light of 589 nm lies above the direct gap, so the index there is the real part of a complex one, which we haven't tested and which can change fast with the wavelength. The mean index rises by 0.1824 from 656 to 486 nm, for an Abbe number of 10.7, which doesn't count, since the crystal absorbs at or near those wavelengths.", "Sunlight (AM1.5G) offers 22.4 mA/cm² above the band gap of 1.70 eV, of which a film 500 nm thick on a mirror, with no reflection at its front, absorbs 16.7 by direct transitions. With only the radiative loss of a perfect absorber with that gap, a film's efficiency would be 21.5%. That is as uncertain as the absorption near the edge.", "The shift exceeds the gap that it corrects, so the strength of the absorption near the edge is uncertain. Local fields, which are strong in a molecule or a molecular ion, would lower the index most along its bonds, and can halve the birefringence. r²SCAN+rVV10 misplaces the f levels of Ce, so the transitions from or to them are unreliable.", "Spin–orbit coupling, which is left out, narrows the least direct gap by 0.11 eV, and may move the onsets by as much.", "The remaining notes are on the crystal's structure and ground state.", "At its size, the gap in r²SCAN+rVV10 is typically 20 to 40% too narrow, by our tests, and can be under half the real one.", "Its Ce comes out tetravalent, with no moment, which is doubtful in a compound without N, O, F or Cl: in our tests Ce was trivalent in all 30 such compounds that had a gap and a measured structure, though most of their formulas ask for that. So the real crystal, if it exists, may have moments on Ce, and then a narrower gap or none, whatever the method's usual error."]}, "run_times": {"this_property": ["HSE06 single point with band energies (16 atoms, 60 k-points, bands at 5 k-points): 2.5 min on 32 vCPUs (Intel Xeon).", "r²SCAN+rVV10 single point with independent-particle optics (16 atoms, 80 k-points, 171 bands, k·p interpolation between the k-points): 3.4 min on 4 vCPUs (Intel Xeon).", "r²SCAN+rVV10 single point with independent-particle optics (16 atoms, 80 k-points, 1 k-point for the optics, 59 empty bands): 3.1 min on 4 vCPUs (Intel Xeon).", "Together these used 1.8 vCPU-hours."]}}